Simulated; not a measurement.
{"formula": "Sr4Cu2Fe3O8Se2", "space_group": "I4/mmm", "property": "orbital make-up of the electronic states", "method": {"name": "r²SCAN, with Löwdin's projections of the states", "program": "our DFT code", "known_error": "In our tests on 61 crystals, our DFT code and VASP agreed within 0.05 eV on a centre and 1 point on a share nine times in ten, but another choice of orbitals often changes a share by 10 to 60% of itself, and typically moves a centre by 0.1 eV, or by 0.3 for an early metal's d and 0.7 for a metal's p."}, "notes": ["Our DFT code projects the states on free atoms' orbitals, made orthogonal by Löwdin's method, and our own script averages over energy, so counts and shares are approximate.", "A shell's centre is the mean energy of the middle 80% of its filled states, over all its element's atoms, and its marks are the means around their 10% and 90% points. Its count includes its share of the bonds, so a formally empty shell has one too.", "What a shell has below the lowest energy that is counted, as in the 2s bands of N, O and F, is left out, so its count can be short.", "Energies are from the Fermi level, and states are counted down to −12 eV. A shell may have gaps between its marks, so its centre is a mean and needn't be a level. Weight in a distant band can pull a mark far out, and the centre too.", "Densities of states are of both spins, and are converged to about 5%, except beside narrow peaks and in dips. Those at the Fermi level are averaged over about 0.1 eV, so beside a steep edge they take in its tail.", "The rest of the states lies in shells that aren't named, such as most elements' outer s, or in no orbital, as between the atoms. Most metals' empty p shells aren't projected on, so their neighbours' counts and shares take in part of that weight.", "The empty d shell of Sr is projected on for the shares, and not for the counts.", "The d shell of Sr is wide enough to take in part of the neighbours' states, so its weight at the Fermi level can be too high.", "These states are calculated without spin–orbit coupling, which would split Se 4p.", "The remaining notes are on the crystal's structure and ground state.", "r²SCAN binds monovalent Cu in oxides too weakly against divalent Cu and the metal, by about 0.1 eV for each Cu atom in our test against measurement. So it makes Cu₂O unstable against CuO and Cu, though the real one is stable.", "Without a U, r²SCAN can turn an insulating oxide or halide with moments into a metal.", "r²SCAN can give a metal moments that are too large, or that the real one lacks, and can choose the wrong order."], "caution": "The crystal's structure or ground state is in some doubt; see the notes after the results.", "structure": {"cell": {"a": 3.896, "c": 36.241}, "sites": [["Sr", "4e", 0, 0, 0.3426], ["Sr", "4e", 0, 0, 0.4483], ["Cu", "4d", 0, 0.5, 0.25], ["Fe", "2a", 0, 0, 0], ["Fe", "4e", 0, 0, 0.1061], ["O", "4c", 0, 0.5, 0], ["O", "4e", 0, 0, 0.0552], ["O", "8g", 0, 0.5, 0.117], ["Se", "4e", 0, 0, 0.2083]], "relaxed_in": "r²SCAN", "starting_structure": "a calculated one from the Open Quantum Materials Database"}, "values": {"filled_shells": {"Cu 3d": {"electrons_per_atom": 9.7, "centre_eV": -2.21, "lower_mark_eV": -3.9, "upper_mark_eV": -0.8}, "Fe 3d": {"electrons_per_atom": 5.8, "centre_eV": -4.11, "lower_mark_eV": -5.9, "upper_mark_eV": -1.0}, "O 2p": {"electrons_per_atom": 5.2, "centre_eV": -3.04, "lower_mark_eV": -5.6, "upper_mark_eV": -1.2}, "Se 4p": {"electrons_per_atom": 5.0, "centre_eV": -3.42, "lower_mark_eV": -5.4, "upper_mark_eV": -0.6}}, "states_at_the_fermi_level_per_eV_per_atom": 0.13, "mean_states_per_eV_per_atom_in_ranges_from_the_fermi_level": {"−1.5 to 0 eV": 0.62, "−0.3 to 0 eV": 0.26, "0 to 0.3 eV": 0.11, "0 to 1.5 eV": 0.082}, "shares_at_the_fermi_level_percent": {"Se 4p": 45, "Cu 3d": 34, "Fe 3d": 8, "O 2p": 7, "Sr 4d": 2, "the rest": 4}, "states_at_the_fermi_level_per_eV_per_atom_of_its_element": {"Sr 4d": 0.015, "Cu 3d": 0.42, "Fe 3d": 0.063, "O 2p": 0.023, "Se 4p": 0.56}}, "ground_state": {"method": "r²SCAN", "program": "our DFT code", "energy_above_hull_meV_per_atom": 3, "magnetic_order": "ferrimagnetic"}, "notes_on_the_results": {"notes": ["Within 1.5 eV of the Fermi level the density of states, per eV and atom and averaged over about 0.1 eV, is highest (1.17) at the lower end of that range. Within 1.5 eV of the Fermi level it is lowest (0.007) at +1.15 eV.", "The remaining notes are on the crystal's structure and ground state.", "In its magnetic order, a distortion shifts atoms by up to 0.07 Å, which is averaged out in the structure that is given."]}, "run_times": {"this_property": ["Our DFT code, r²SCAN single point with density of states, 2 runs (38 atoms, 7×7×7 k-mesh, 12×12×12 k-mesh for the density of states, spin-polarised): 10 to 18 min each on 16 vCPUs (AMD EPYC).", "Of these, the runs added for the analysis of the shells (methods run: r²SCAN) used 4.7 vCPU-hours.", "Of these, the runs added for the analysis of the Fermi level (methods run: r²SCAN) used 2.7 vCPU-hours.", "A calculation may also rest on runs that weren't added for it."]}}